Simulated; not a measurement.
{"formula": "PdAu2Zn8", "space_group": "Imm2", "property": "plasma frequency and Fermi velocity", "method": {"name": "r²SCAN", "program": "The DFT code and BoltzTraP2 26.3.1", "known_error": "In our tests on 28 metals, its plasma frequencies missed the measured ones by 13% in the median and were mostly too high, most of all in the magnets Fe and FeSn, at 1.7 and 2.6 times the measured."}, "notes": ["BoltzTraP2 interpolated the bands from 2714 irreducible k-points. The sums over the Fermi surface are at 300 K, without spin–orbit coupling. The plasma frequency is Drude's, unscreened. All electrons are taken to have one mean free path λ, which isn't calculated. Correlations that make electrons heavier are left out."], "values": {"plasma_frequency_eV": 6.44, "rms_fermi_velocity_1e5_m_per_s": 9.72, "resistivity_times_mean_free_path_1e-16_ohm_m2": 12.2, "lowest_plasma_frequency_eV": 5.24, "highest_plasma_frequency_eV": 7.58, "resistivity_times_mean_free_path_along_best_axis_1e-16_ohm_m2": 9.58, "resistivity_times_mean_free_path_along_worst_axis_1e-16_ohm_m2": 16.4}, "structure": {"cell": {"a": 4.187, "b": 12.259, "c": 6.51}, "sites": [["Pd", "2a", 0, 0, 0], ["Au", "4d", 0, 0.3519, 0.0535], ["Zn", "2a", 0, 0, 0.5819], ["Zn", "2b", 0, 0.5, 0.7721], ["Zn", "4d", 0, 0.16, 0.2689], ["Zn", "4d", 0, 0.1916, 0.7827], ["Zn", "4d", 0, 0.3745, 0.4656]], "relaxed_in": "r²SCAN", "starting_structure": "a calculated one from the Alexandria database"}, "ground_state": {"method": "r²SCAN", "program": "dft", "energy_above_hull_meV_per_atom": 54, "magnetic_order": "none"}, "notes_on_the_results": {"notes": ["The plasma frequency is 7.58 eV along a, 6.28 along c and 5.24 along b, with a root mean square of 6.44. On their own k-mesh, these sums have 0.25 states per eV and atom at the Fermi level.", "The resistivity times λ is 9.58 × 10⁻¹⁶ Ω m² along a, 12.5 along c and 16.4 along b, with a harmonic mean of 12.2.", "The remaining notes are on the crystal's structure and ground state.", "The crystal's relaxation began in space group C2 with 11 atoms in the primitive cell, and ended within 0.03 Å of the higher symmetry of space group Imm2."]}, "run_times": {"this_property": ["r²SCAN single point with band energies, 8 runs (11 atoms, 288 k-points): from 23 s (bands at 139 k-points) to 60 s (bands at 1,357 k-points) on 16 vCPUs (AMD EPYC), summing to 5.0 min.", "BoltzTraP2, band interpolation and Boltzmann transport, 4 runs (11 atoms, 6 bands): from 14 s (139 irreducible k-points) to 52 s (2,714 irreducible k-points) on 4 vCPUs (AMD EPYC), summing to 1.7 min.", "Together these used 87 vCPU-minutes."]}}